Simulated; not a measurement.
{"formula": "VMoNi", "space_group": "P4/nmm", "property": "relaxed structure and formation energy", "method": {"name": "r²SCAN", "program": "dft", "known_error": "On alloys and other crystals with few anions or none in our tests, it missed measured formation enthalpies by 0.05 eV per atom and volumes by 1.5% on average. Its competing phases and elements may have used any of our builds. Put on one zero, their energies agreed within 0.13 meV per atom in nine of ten, but about one magnetic run in fifty ended in another state."}, "notes": ["A learned potential took the relaxation's first steps, and DFT finished it. No distortion of lower symmetry was looked for, except any that an order of spins or orbitals brings, so the crystal may be unstable against one.", "The hull is built from a list of measured and predicted phases of these elements, in the same method. Most of those were relaxed by a learned potential and then loosely by DFT, which in a few left the potential's cell as it was.", "In our tests the cohesive energies of 22 transition metals missed by 0.4 eV per atom on average, and a compound carries its elements' errors in proportion.", "The states at the Fermi level are averaged over about 0.1 eV.", "The formation energy is relative to bcc V, bcc Mo and ferromagnetic fcc Ni.", "Our list of phases has no other structure of this formula, so none was compared."], "values": {"formation_energy_eV_per_atom": -0.117, "energy_above_hull_meV_per_atom": 61, "cohesive_energy_eV_per_atom": 5.1, "band_gap_eV": 0.0, "states_at_fermi_level_per_eV_per_atom": 0.7, "unenhanced_sommerfeld_coefficient_mJ_per_K2_per_mol_of_atoms": 1.66, "density_g_per_cm3": 8.68, "volume_Å3_per_atom": 13.11, "magnetic_order": "none", "dimensions_of_bonding": 3, "is_polar": false, "nearest_neighbours_Å": {"V–Ni": 2.47, "Mo–Mo": 2.67}, "neighbours": {"V": "5 Ni (4 at 2.47 and 1 at 2.53 Å), 5 Mo (4 at 2.67 and 1 at 3.15 Å) and 4 V at 3.05 Å", "Mo": "8 Mo (4 at 2.67 and 4 at 3.05 Å), 5 V (4 at 2.67 and 1 at 3.15 Å) and 1 Ni at 2.78 Å", "Ni": "5 V (4 at 2.47 and 1 at 2.53 Å), 4 Ni at 2.53 Å and 1 Mo at 2.78 Å"}, "lowest_mixture_of_other_formulas": [{"formula": "VMo2", "space_group": "I4/mmm", "share_of_atoms": 0.5, "formation_energy_eV_per_atom": -0.131, "structure_is_from": "Alexandria"}, {"formula": "VNi2", "space_group": "Immm", "share_of_atoms": 0.5, "formation_energy_eV_per_atom": -0.226, "structure_is_from": "the Materials Project"}], "energy_above_that_mixture_meV_per_atom": 61}, "structure": {"origin_choice": 2, "cell": {"a": 3.048, "c": 8.467}, "sites": [["V", "2c", 0.25, 0.25, 0.2203], ["Mo", "2c", 0.25, 0.25, 0.5928], ["Ni", "2c", 0.25, 0.25, 0.9217]], "relaxed_in": "r²SCAN", "before_relaxation": {"source": "a calculated one from the Alexandria database", "space_group": "P4/nmm", "origin_choice": 2, "cell": {"a": 3.074, "c": 8.519}, "sites": [["V", "2c", 0.25, 0.25, 0.2215], ["Mo", "2c", 0.25, 0.25, 0.5926], ["Ni", "2c", 0.25, 0.25, 0.9214]]}}, "notes_on_the_results": {"notes": ["No lower state came from starting with parallel or opposed spins."]}, "run_times": {"relaxation_and_ground_state": ["The learned potential PET-OMat, first guess at the structure, which DFT may not use (6 atoms): 7 s on 4 vCPUs (Intel Xeon).", "r²SCAN single point, 11 runs: from 6 s (6 atoms, 588 k-points, light settings) to 30 s (12 atoms, 324 k-points, spin-polarised, light settings) on 4 vCPUs (AMD EPYC), summing to 2.6 min.", "r²SCAN single point, 2 runs (12 atoms, spin-polarised, light settings): 13 s (294 k-points) and 14 s (300 k-points) on 16 vCPUs (AMD EPYC).", "r²SCAN relaxation (6 atoms, 432 k-points, 7 steps): 15 s on 4 vCPUs (AMD EPYC).", "r²SCAN single point with band energies (6 atoms, 588 k-points, bands at 256 k-points): 16 s on 4 vCPUs (AMD EPYC).", "Together these used 20 vCPU-minutes."]}}